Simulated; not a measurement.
{"formula": "Hf2ON2", "space_group": "P1", "property": "effective masses", "method": {"name": "r²SCAN without spin–orbit coupling or phonons, as the bare bands' conductivity masses, averaged over each edge's carriers at 300 K", "program": "The DFT code and BoltzTraP2 26.3.1", "known_error": "In our tests against HSE06 with spin–orbit coupling, r²SCAN's mean masses were 8% off for the electrons of 12 semiconductors and 13% off for the holes of nine, which were mostly too light."}, "notes": ["A carrier's mass is the harmonic mean over directions.", "The distance to the next band is the least at one k-point, among the states within 0.1 eV of the edge.", "Coordinates of k are in the reciprocal axes of the conventional cell.", "The remaining notes are on the crystal's structure and ground state.", "The gap in r²SCAN is typically 20 to 30% too narrow, by our tests."], "structure": {"cell": {"a": 8.683, "b": 8.697, "c": 8.703, "alpha": 109.4, "beta": 109.28, "gamma": 109.41}, "sites": [["Hf", "1a", 0, 0, 0], ["Hf", "1a", 0.001, 0.4972, 0.4972], ["Hf", "1a", 0.0451, 0.2463, 0.7127], ["Hf", "1a", 0.219, 0.4575, 0.1695], ["Hf", "1a", 0.238, 0.205, 0.4525], ["Hf", "1a", 0.2668, 0.7203, 0.9865], ["Hf", "1a", 0.2845, 0.9642, 0.7393], ["Hf", "1a", 0.4777, 0.1885, 0.2234], ["Hf", "1a", 0.5068, 0.9293, 0.4328], ["Hf", "1a", 0.509, 0.4319, 0.9317], ["Hf", "1a", 0.5496, 0.7605, 0.7259], ["Hf", "1a", 0.7259, 0.474, 0.6853], ["Hf", "1a", 0.7566, 0.2094, 0.9546], ["Hf", "1a", 0.7657, 0.7199, 0.4655], ["Hf", "1a", 0.7875, 0.9645, 0.2533], ["Hf", "1a", 0.9668, 0.6826, 0.2116], ["O", "1a", 0.21, 0.9414, 0.9457], ["O", "1a", 0.2912, 0.6982, 0.7296], ["O", "1a", 0.4826, 0.4892, 0.703], ["O", "1a", 0.483, 0.6702, 0.4344], ["O", "1a", 0.4968, 0.1844, 0.4833], ["O", "1a", 0.527, 0.2292, 0.0147], ["O", "1a", 0.9873, 0.4869, 0.7407], ["O", "1a", 0.9889, 0.4372, 0.2368], ["N", "1a", 0.0203, 0.254, 0.4568], ["N", "1a", 0.0301, 0.9428, 0.2272], ["N", "1a", 0.0319, 0.7571, 0.4988], ["N", "1a", 0.2226, 0.7223, 0.2064], ["N", "1a", 0.2487, 0.1712, 0.6942], ["N", "1a", 0.2745, 0.2641, 0.2416], ["N", "1a", 0.3016, 0.4911, 0.9748], ["N", "1a", 0.5135, 0.9864, 0.6929], ["N", "1a", 0.5243, 0.9579, 0.1942], ["N", "1a", 0.7063, 0.6783, 0.1936], ["N", "1a", 0.7246, 0.4375, 0.4203], ["N", "1a", 0.7411, 0.977, 0.9991], ["N", "1a", 0.7656, 0.4509, 0.9273], ["N", "1a", 0.7888, 0.9874, 0.5153], ["N", "1a", 0.8003, 0.7473, 0.74], ["N", "1a", 0.9831, 0.208, 0.9231]], "relaxed_in": "r²SCAN", "starting_structure": "a calculated one from the Materials Project"}, "values": {"electron_mass_mₑ": 0.66, "electron_masses_by_direction_mₑ": {"at 24° from a": 0.62, "at 9° from [11−1]": 0.66, "at 27° from the normal to the ac plane": 0.69}, "electron_density_of_states_mass_mₑ": 0.65, "effective_density_of_conduction_states_at_300_K_per_cm3": 1.3e+19, "conduction_bottom_at": "Γ", "distance_to_the_next_conduction_band_eV": 0.62, "hole_mass_mₑ": 1.8, "hole_masses_by_direction_mₑ": {"at 8° from [011]": 1.2, "at 15° from [110]": 1.7, "at 14° from [1−11]": 4.5}, "hole_density_of_states_mass_mₑ": 2.9, "effective_density_of_valence_states_at_300_K_per_cm3": 1.2e+20, "valence_top_at": "near k = (0.24, −0.38, 0.39)", "distance_to_the_next_valence_band_eV": 0.1}, "ground_state": {"method": "r²SCAN", "program": "dft", "energy_above_hull_meV_per_atom": 2, "magnetic_order": "none"}, "run_times": {"this_property": ["r²SCAN single point with band energies, 6 runs (40 atoms, 3×3×3 k-mesh): from 26 s (bands at 1 k-point) to 4.6 min (bands at 320 k-points) on 16 vCPUs (AMD EPYC), summing to 17 min.", "BoltzTraP2, band interpolation and Boltzmann transport (40 atoms, 5 bands, 578 irreducible k-points): 6 s on 4 vCPUs (AMD EPYC).", "Together these used 4.7 vCPU-hours."]}}